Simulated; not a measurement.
{"formula": "Ba2ScAlS5", "space_group": "Cmc2_1", "property": "refractive index and optical absorption", "method": {"name": "r²SCAN+rVV10 by independent particles, moved to HSE06's gap, without excitons, local fields, phonons or spin–orbit coupling", "program": "dft", "known_error": "In our tests on 54 crystals with direct gaps over 1.2 eV, it missed the refractive index measured below the gap by 3% on average, while Abbe numbers were about a quarter too high, and absorption near the edge was often only half the measured."}, "notes": ["The onsets share the error of HSE06's gap. In our tests on 150 semiconductors to which it gave 1 to 4 eV, HSE06 missed the measured gap by 0.3 eV on average, and was up to about 1 eV too narrow in ionic ones.", "Coordinates of k are in the reciprocal axes of the conventional cell.", "The remaining notes are on the crystal's structure and ground state.", "The gap in r²SCAN+rVV10 is typically 20 to 30% too narrow, by our tests."], "structure": {"cell": {"a": 3.941, "b": 17.802, "c": 12.74}, "sites": [["Ba", "4a", 0, 0.119, 0], ["Ba", "4a", 0, 0.1318, 0.3665], ["Sc", "4a", 0, 0.2084, 0.6605], ["Al", "4a", 0, 0.438, 0.2506], ["S", "4a", 0, 0.0507, 0.654], ["S", "4a", 0, 0.2945, 0.0309], ["S", "4a", 0, 0.3148, 0.3021], ["S", "4a", 0, 0.3452, 0.6802], ["S", "4a", 0, 0.4995, 0.4004]], "relaxed_in": "r²SCAN+rVV10", "starting_structure": "a calculated one from the Alexandria database"}, "values": {"refractive_index_at_long_wavelengths": 2.26, "electronic_permittivity": 5.12, "refractive_index_at_589_nm": 2.37, "refractive_index_at_589_nm_by_polarisation": {"along a": 2.4, "along b": 2.36, "along c": 2.34}, "birefringence_at_long_wavelengths": 0.05, "birefringence_at_589_nm": 0.062, "abbe_number": 16, "onset_of_direct_absorption_at_1_per_μm_eV": 3.45, "onset_above_band_gap_eV": 0.55, "onset_of_direct_absorption_at_10_per_μm_eV": 4.06, "direct_absorption_at_589_nm_per_μm": 0, "efficiency_of_an_ideal_solar_cell_0.5_μm_thick_by_direct_absorption_percent": 1.9}, "ground_state": {"method": "r²SCAN+rVV10", "program": "dft", "energy_above_hull_meV_per_atom": 21, "magnetic_order": "none"}, "notes_on_the_results": {"notes": ["Every transition is moved up by 0.66 eV, which makes the least direct gap 3.03 eV, as in HSE06. The band gap in HSE06 is 2.90 eV, and without phonons nothing is absorbed between the two.", "The transition across r²SCAN+rVV10's least direct gap, at a point near k = (0, 0.67, 0), is weak: its Kane energy 2|p|²/m is 0.06 eV, as a mean over polarisations (0.17 along a, 0.00 along b and 0.00 along c). The first transition at that point whose mean Kane energy is 1 eV or more lies 0.82 eV higher.", "Direct absorption that is under 1 per μm, but can still matter in a thick piece, begins at the least direct gap of 3.03 eV.", "The polarisations' onsets lie close together: their spread, from where one reaches 1 per μm to where all do, is 0.04 eV.", "Up to 10 eV, the mean ε₂, smoothed, has peaks of 5.1 at 4.5 eV and 8.3 at 7.4 eV.", "Sunlight (AM1.5G) offers 2.5 mA/cm² above the band gap of 2.90 eV, of which a film 500 nm thick on a mirror, with no reflection at its front, absorbs 0.8 by direct transitions. With only the radiative loss of a perfect absorber with that gap, a film's efficiency would be 1.9%."]}, "run_times": {"this_property": ["HSE06 single point with band energies (18 atoms, 24 k-points, bands at 3 k-points): 43 s on 16 vCPUs (AMD EPYC).", "r²SCAN+rVV10 single point with independent-particle optics, 2 runs (18 atoms, 81 k-points): 26 s (1 k-point for the optics, 62 empty bands) and 3.6 min (112 empty bands) on 16 vCPUs (AMD EPYC).", "Together these used 76 vCPU-minutes."]}}